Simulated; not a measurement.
{"formula": "La2Ru", "space_group": "C2/m", "property": "one free layer's structure and bands, and the energy to peel it off the crystal", "method": {"name": "r²SCAN+rVV10", "program": "dft", "known_error": "In our tests its exfoliation energies lay within the wide scatter of measurements for three crystals and 35% under the one measurement for a fourth, and of gapless layers only graphene has been compared, whose work function it put 0.3 eV too low."}, "notes": ["The layer's values leave out spin–orbit coupling.", "The layer was relaxed with about 14 Å of vacuum between its images, keeping its symmetry, and wasn't tested for distortions or unstable vibrations. Its cell is converged to about 0.3% by its stress, with any steps made between relaxations in fixed cells.", "The space group and the ground state are the bulk crystal's, as are the sizes of the errors in the later notes, though their warnings about the method hold for the layer too."], "caution": "Some of these results are doubtful; see the notes after them.", "values": {"exfoliation_energy_meV_per_Å2": 62.2, "exfoliation_energy_meV_per_atom": 278, "layer_band_gap_eV": 0.0, "layer_states_at_fermi_level_per_eV_per_atom": 0.62, "layer_work_function_eV": 2.71, "layer_magnetic_order": "none", "layer_thickness_between_outermost_nuclei_Å": 4.03, "layer_strain_when_freed_percent": {"least": -1.3, "greatest": -0.1}, "layer_spacing_in_the_crystal_Å": 6.73, "shortest_contact_between_layers_Å": 4.07}, "structure": {"free_layer": {"layer_group_in_its_standard_setting": "p2_1/m11", "cell": {"a": 4.134, "b": 6.396, "gamma": 90.0}, "columns": ["element", "x", "y", "height_Å"], "atoms": [["La", 0.25, 0.8956, -2.013], ["La", 0.75, 0.3642, -1.248], ["La", 0.25, 0.6358, 1.248], ["La", 0.75, 0.1044, 2.013], ["Ru", 0.75, 0.8262, -0.356], ["Ru", 0.25, 0.1738, 0.356]], "relaxed_in": "r²SCAN+rVV10"}, "bulk_crystal": {"cell": {"a": 13.826, "b": 4.19, "c": 6.403, "beta": 103.18}, "sites": [["La", "4i", 0.1089, 0, 0.3232], ["La", "4i", 0.3503, 0, 0.1726], ["Ru", "4i", 0.2656, 0, 0.6837]], "relaxed_in": "r²SCAN+rVV10", "starting_structure": "a calculated one from the Alexandria database"}}, "ground_state": {"method": "r²SCAN+rVV10", "program": "dft", "energy_above_hull_meV_per_atom": 58, "magnetic_order": "none"}, "notes_on_the_results": {"notes": ["The shortest contact between the crystal's layers is La–La, which may be partly a chemical bond, unlike those in the van der Waals crystals of our tests.", "The remaining notes are on the crystal's structure and ground state.", "The crystal lies 58 meV per atom above another structure of this formula, one from OQMD in space group Pnma."]}, "run_times": {"this_property": ["r²SCAN+rVV10 single point, 11 runs (6 atoms): from 23 s (1,170 k-points) to 58 s (117 k-points, spin-polarised, cell with vacuum) on 16 vCPUs (AMD EPYC), summing to 6.2 min.", "r²SCAN+rVV10 single point, 2 runs (6 atoms, cell with vacuum): 26 s (117 k-points) and 26 s (126 k-points) on 4 vCPUs (AMD EPYC).", "r²SCAN+rVV10 relaxation in a fixed cell, 4 runs (6 atoms, 117 k-points, cell with vacuum): from 11 s (4 steps) to 21 s (7 steps) on 16 vCPUs (AMD EPYC), summing to 65 s.", "r²SCAN+rVV10 single point with band energies (6 atoms, 126 k-points, bands at 162 k-points, cell with vacuum): 19 s on 16 vCPUs (AMD EPYC).", "Together these used 2.1 vCPU-hours."]}}